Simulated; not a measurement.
{"formula": "Eu3Pd4P4", "space_group": "Pmmm", "property": "plasma frequency and Fermi velocity", "method": {"name": "r²SCAN", "program": "The DFT code and BoltzTraP2 26.3.1", "known_error": "In our tests on 28 metals, its plasma frequencies missed the measured ones by 13% in the median and were mostly too high, most of all in the magnets Fe and FeSn, at 1.7 and 2.6 times the measured."}, "notes": ["BoltzTraP2 interpolated the bands from 1188 irreducible k-points. The sums over the Fermi surface are at 300 K, without spin–orbit coupling. The plasma frequency is Drude's, unscreened. All electrons are taken to have one mean free path λ, which isn't calculated. Correlations that make electrons heavier are left out.", "These are the figures of the magnetic order that is given, and can change much with that order.", "The remaining notes are on the crystal's structure and ground state.", "r²SCAN puts Eu's filled 4f levels too high, which narrows the gap of a compound of divalent Eu or closes it, and its volume can be 5% too small. It also binds trivalent Eu too weakly, by about 0.6 eV for each Eu atom beyond its usual error, in our test against measurement.", "r²SCAN can choose the wrong magnetic order in a metal."], "caution": "The crystal's structure or ground state is in some doubt; see the notes after the results.", "structure": {"cell": {"a": 4.116, "b": 4.144, "c": 12.233}, "sites": [["Eu", "1a", 0, 0, 0], ["Eu", "2r", 0, 0.5, 0.2955], ["Pd", "1c", 0, 0, 0.5], ["Pd", "1h", 0.5, 0.5, 0.5], ["Pd", "2s", 0.5, 0, 0.1892], ["P", "2s", 0.5, 0, 0.3837], ["P", "2t", 0.5, 0.5, 0.0937]], "relaxed_in": "r²SCAN", "starting_structure": "a guess, made by putting other elements into another crystal's structure, and relaxing or resizing it with learned potentials"}, "values": {"plasma_frequency_eV": 2.8, "rms_fermi_velocity_1e5_m_per_s": 2.83, "resistivity_times_mean_free_path_1e-16_ohm_m2": 22.0, "lowest_plasma_frequency_eV": 2.35, "highest_plasma_frequency_eV": 3.26, "resistivity_times_mean_free_path_along_best_axis_1e-16_ohm_m2": 17.0, "resistivity_times_mean_free_path_along_worst_axis_1e-16_ohm_m2": 26.5, "spin_polarisation_of_current_percent": -25}, "ground_state": {"method": "r²SCAN", "program": "dft", "energy_above_hull_meV_per_atom": 0, "magnetic_order": "ferromagnetic", "kind_of_order_is_decided_in_this_method": false}, "notes_on_the_results": {"notes": ["The plasma frequency is 3.26 eV along b, 2.70 along c and 2.35 along a, with a root mean square of 2.80.", "The resistivity times λ is 17.0 × 10⁻¹⁶ Ω m² along b, 25.2 along c and 26.5 along a, with a harmonic mean of 22.0.", "The mean plasma frequency is 1.71 eV for the majority spin and 2.21 eV for the minority spin, which add in squares. In these sums the two spins have 0.59 and 0.12 states per eV and atom, with root-mean-square velocities of 1.89 and 5.50 × 10⁵ m/s. With one relaxation time, the current's spin polarisation is 25%, in favour of the minority spin.", "The remaining notes are on the crystal's structure and ground state.", "The magnetic order is undecided, since the lowest states are too close to rank with confidence."]}, "run_times": {"this_property": ["r²SCAN single point with band energies, 10 runs (11 atoms, 384 k-points, spin-polarised): from 17 s (bands at 80 k-points) to 69 s (bands at 320 k-points) on 16 vCPUs, summing to 5.3 min.", "BoltzTraP2, band interpolation and Boltzmann transport, 4 runs (11 atoms, 30 bands): from 15 s (80 irreducible k-points) to 27 s (1,188 irreducible k-points) on 4 vCPUs (AMD EPYC), summing to 78 s.", "Together these used 90 vCPU-minutes."]}}